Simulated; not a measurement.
{"formula": "Pd8AlTe2", "space_group": "C2/m", "property": "Bader charges", "method": {"name": "r²SCAN, with Bader's analysis of the density", "program": "our DFT code", "known_error": "In our tests on over 100 crystals, our DFT code's and VASP's mean charges of an element differed by 0.01 e in the median, and by about 0.3 e at most, in perchlorates, where our DFT code's match a calculation with all the electrons."}, "notes": ["Sites are numbered by element in the order of the structure's list, and are given only where an element's atoms differ by 0.05 e or more.", "A Bader charge is not an oxidation state: in a salt it's usually smaller, and in an alloy it also counts how the atoms share the space.", "Our own script averages the atoms' charges, and gives any maximum of the density on a bond between two like atoms of a non-metal or metalloid to those atoms.", "Electrons between the atoms, as in an electride, count as an atom's unless the density has a maximum there.", "The values leave out spin–orbit coupling."], "values": {"mean_charges_e": {"Pd": -0.32, "Al": 1.94, "Te": 0.31}, "charges_of_unlike_sites_e": {"Pd1": -0.33, "Pd2": -0.31, "Pd3": -0.09, "Pd4": -0.56}, "mean_basin_volumes_Å3": {"Pd": 17.2, "Al": 6.2, "Te": 19.1}}, "structure": {"cell": {"a": 14.298, "b": 4.238, "c": 6.586, "beta": 113.89}, "sites": [["Pd", "4i", 0.0848, 0, 0.431], ["Pd", "4i", 0.1681, 0, 0.9414], ["Pd", "4i", 0.3209, 0, 0.7354], ["Pd", "4i", 0.4711, 0, 0.184], ["Al", "2a", 0, 0, 0], ["Te", "4i", 0.3251, 0, 0.3305]], "relaxed_in": "r²SCAN", "starting_structure": "a calculated one from the Alexandria database"}, "ground_state": {"method": "r²SCAN", "program": "our DFT code", "energy_above_hull_meV_per_atom": 24, "magnetic_order": "none"}, "run_times": {"this_property": ["Our DFT code, r²SCAN single point with Bader charges (11 atoms, 480 k-points): 18 s on 16 vCPUs (AMD EPYC)."]}}